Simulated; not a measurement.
{"formula": "ScNi5Ga7", "space_group": "Imm2", "property": "relaxed structure and formation energy", "method": {"name": "r²SCAN", "program": "dft", "known_error": "On alloys and other crystals with few anions or none in our tests, it missed measured formation enthalpies by 0.05 eV per atom and volumes by 1.5% on average. Its competing phases and elements may have used any of our builds. Put on one zero, their energies agreed within 0.13 meV per atom in nine of ten, but about one magnetic run in fifty ended in another state."}, "notes": ["A learned potential took the relaxation's first steps, and DFT finished it. No distortion of lower symmetry was looked for, except any that an order of spins or orbitals brings, so the crystal may be unstable against one.", "The hull is built from a list of measured and predicted phases of these elements, in the same method. Most of those were relaxed by a learned potential and then loosely by DFT, which in a few left the potential's cell as it was.", "In our tests the cohesive energies of 22 transition metals missed by 0.4 eV per atom on average, and a compound carries its elements' errors in proportion.", "The states at the Fermi level are averaged over about 0.1 eV.", "A label such as Ni1 counts that element's sites, in the structure's order.", "The formation energy is relative to hcp Sc (ferromagnetic in r²SCAN, unlike the real metal; the moments lower that metal by about 40 meV per Sc atom), ferromagnetic fcc Ni and α-Ga.", "Our list of phases has no other structure of this formula, so none was compared."], "structure": {"cell": {"a": 4.987, "b": 8.49, "c": 8.252}, "sites": [["Sc", "2a", 0, 0, 0], ["Ni", "2b", 0, 0.5, 0.2666], ["Ni", "8e", 0.2474, 0.2603, 0.7506], ["Ga", "2a", 0, 0, 0.3523], ["Ga", "2a", 0, 0, 0.6667], ["Ga", "2b", 0, 0.5, 0.7333], ["Ga", "4d", 0, 0.3049, 0.4893], ["Ga", "4d", 0, 0.3385, 0.0163]], "relaxed_in": "r²SCAN", "before_relaxation": {"source": "a calculated one from the Alexandria database", "space_group": "Imm2", "cell": {"a": 5.056, "b": 8.601, "c": 8.345}, "sites": [["Sc", "2a", 0, 0, 0], ["Ni", "2b", 0, 0.5, 0.2633], ["Ni", "8e", 0.2474, 0.2609, 0.7489], ["Ga", "2a", 0, 0, 0.3527], ["Ga", "2a", 0, 0, 0.6664], ["Ga", "2b", 0, 0.5, 0.7322], ["Ga", "4d", 0, 0.3075, 0.487], ["Ga", "4d", 0, 0.3369, 0.0143]]}}, "values": {"formation_energy_eV_per_atom": -0.446, "energy_above_hull_meV_per_atom": 54, "cohesive_energy_eV_per_atom": 4.07, "band_gap_eV": 0.0, "states_at_fermi_level_per_eV_per_atom": 0.39, "unenhanced_sommerfeld_coefficient_mJ_per_K2_per_mol_of_atoms": 0.92, "density_g_per_cm3": 7.86, "volume_Å3_per_atom": 13.44, "magnetic_order": "none", "dimensions_of_bonding": 3, "is_polar": true, "nearest_neighbours_Å": {"Ni–Ga": 2.38, "Ga–Ga": 2.59, "Sc–Ga": 2.75}, "neighbours": {"Sc": "10 Ga at 2.75 to 3.15 Å and 6 Ni (2 at 3.15 and 4 at 3.16 Å)", "Ni1": "6 Ga (2 at 2.47, 2 at 2.48 and 2 at 2.63 Å), 4 Ni at 2.55 Å and 2 Sc at 3.15 Å [distorted icosahedron]", "Ni2": "7 Ga at 2.38 to 2.62 Å, 3 Ni (1 at 2.47, 1 at 2.52 and 1 at 2.55 Å) and 1 Sc at 3.16 Å", "Ga1": "4 Ni at 2.54 Å, 9 Ga at 2.59 to 3.15 Å and 1 Sc at 2.91 Å", "Ga2": "7 Ga (1 at 2.59, 2 at 2.97 and 4 at 3.10 Å), 6 Ni (4 at 2.62 and 2 at 2.63 Å) and 1 Sc at 2.75 Å", "Ga3": "4 Ni at 2.38 Å, 6 Ga (2 at 2.61, 2 at 2.68 and 2 at 2.71 Å) and 2 Sc at 3.15 Å [distorted icosahedron]", "Ga4": "5 Ni (2 at 2.40, 1 at 2.47 and 2 at 2.51 Å), 5 Ga at 2.61 to 2.97 Å and 2 Sc at 3.00 Å", "Ga5": "5 Ni (2 at 2.45, 1 at 2.48 and 2 at 2.60 Å), 8 Ga at 2.71 to 3.15 Å and 1 Sc at 2.88 Å"}, "lowest_mixture_of_other_formulas": [{"formula": "Ni2Ga3", "space_group": "P-3m1", "share_of_atoms": 0.641, "formation_energy_eV_per_atom": -0.426, "structure_is_from": "the Materials Project"}, {"formula": "ScNiGa2", "space_group": "Cmcm", "share_of_atoms": 0.205, "formation_energy_eV_per_atom": -0.686, "structure_is_from": "the Materials Project"}, {"formula": "ScNi3Ga2", "space_group": "P6_3/mmc", "share_of_atoms": 0.154, "formation_energy_eV_per_atom": -0.555, "structure_is_from": "OQMD"}], "energy_above_that_mixture_meV_per_atom": 54}, "notes_on_the_results": {"notes": ["The relaxed crystal is itself among the listed phases, one from Alexandria.", "No lower state came from starting with parallel or opposed spins."]}, "run_times": {"relaxation_and_ground_state": ["The learned potential PET-OMat, first guess at the structure, which DFT may not use (13 atoms): 12 s on 4 vCPUs (AMD EPYC).", "r²SCAN single point, 6 runs (13 atoms): from 13 s (180 k-points, light settings) to 30 s (180 k-points, spin-polarised, light settings) on 4 vCPUs (AMD EPYC), summing to 2.2 min.", "r²SCAN single point, 5 runs: from 12 s (13 atoms, 500 k-points) to 26 s (26 atoms, 90 k-points, spin-polarised, light settings) on 16 vCPUs (AMD EPYC), summing to 74 s.", "r²SCAN relaxation, 2 runs (13 atoms): 12 s (256 k-points, 5 steps) and 17 s (500 k-points, 4 steps) on 16 vCPUs (AMD EPYC).", "r²SCAN single point with band energies (13 atoms, 256 k-points, bands at 228 k-points): 15 s on 16 vCPUs (AMD EPYC).", "Together these used 41 vCPU-minutes."]}}